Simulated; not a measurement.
{"formula": "V12MoAu3", "space_group": "Pmmm", "property": "orbital make-up of the electronic states", "method": {"name": "r²SCAN, with Löwdin's projections of the states", "program": "our DFT code", "known_error": "In our tests on 61 crystals, our DFT code and VASP agreed within 0.05 eV on a centre and 1 point on a share nine times in ten, but another choice of orbitals often changes a share by 10 to 60% of itself, and typically moves a centre by 0.1 eV, or by 0.3 for an early metal's d and 0.7 for a metal's p."}, "notes": ["Our DFT code projects the states on free atoms' orbitals, made orthogonal by Löwdin's method, and our own script averages over energy, so counts and shares are approximate.", "A shell's centre is the mean energy of the middle 80% of its filled states, over all its element's atoms, and its marks are the means around their 10% and 90% points. Its count includes its share of the bonds, so a formally empty shell has one too.", "Energies are from the Fermi level, and states are counted down to −12 eV, or −17 for V 3d and Mo 4d. A shell may have gaps between its marks, so its centre is a mean and needn't be a level. Weight in a distant band can pull a mark far out, and the centre too.", "Densities of states are of both spins, and are converged to about 5%, except beside narrow peaks and in dips. Those at the Fermi level are averaged over about 0.1 eV, so beside a steep edge they take in its tail.", "The rest of the states lies in shells that aren't named, such as most elements' outer s, or in no orbital, as between the atoms. Most metals' empty p shells aren't projected on, so their neighbours' counts and shares take in part of that weight.", "These states are calculated without spin–orbit coupling, which would split Au 5d.", "The remaining notes are on the crystal's structure and ground state.", "r²SCAN can give a metal moments that are too large, or that the real one lacks, and can choose the wrong order."], "caution": "The crystal's structure or ground state is in some doubt; see the notes after the results.", "values": {"filled_shells": {"V 3d": {"electrons_per_atom": 4.0, "centre_eV": -1.54, "lower_mark_eV": -4.1, "upper_mark_eV": -0.4}, "Mo 4d": {"electrons_per_atom": 5.4, "centre_eV": -2.37, "lower_mark_eV": -3.5, "upper_mark_eV": -0.8}, "Au 5d": {"electrons_per_atom": 9.4, "centre_eV": -6.03, "lower_mark_eV": -6.4, "upper_mark_eV": -4.8}}, "states_at_the_fermi_level_per_eV_per_atom": 1.09, "mean_states_per_eV_per_atom_in_ranges_from_the_fermi_level": {"−1.5 to 0 eV": 1.32, "−0.3 to 0 eV": 0.94, "0 to 0.3 eV": 1.08, "0 to 1.5 eV": 1.01}, "shares_at_the_fermi_level_percent": {"V 3d": 85, "Au 5d": 4, "Mo 4d": 3, "the rest": 9}, "states_at_the_fermi_level_per_eV_per_atom_of_its_element": {"V 3d": 1.23, "Mo 4d": 0.45, "Au 5d": 0.24}}, "structure": {"cell": {"a": 4.853, "b": 4.853, "c": 9.692}, "sites": [["V", "2m", 0, 0.2562, 0], ["V", "2n", 0, 0.2493, 0.5], ["V", "2s", 0.5, 0, 0.1238], ["V", "2s", 0.5, 0, 0.3751], ["V", "4x", 0.2547, 0.5, 0.2445], ["Mo", "1f", 0.5, 0.5, 0], ["Au", "1h", 0.5, 0.5, 0.5], ["Au", "2q", 0, 0, 0.2485]], "relaxed_in": "r²SCAN", "starting_structure": "a calculated one from the Alexandria database"}, "ground_state": {"method": "r²SCAN", "program": "our DFT code", "energy_above_hull_meV_per_atom": 22, "magnetic_order": "antiferromagnetic"}, "notes_on_the_results": {"notes": ["Within 1.5 eV of the Fermi level the density of states, per eV and atom and averaged over about 0.1 eV, is highest (2.01) at −1.45 eV. It stays above half of that from −1.88 to −0.28 eV, which reaches beyond those 1.5 eV. Within 1.5 eV of the Fermi level it is lowest (0.81) at +0.85 eV.", "The remaining notes are on the crystal's structure and ground state.", "In its magnetic order, a distortion shifts atoms by up to 0.01 Å, which is averaged out in the structure that is given."]}, "run_times": {"this_property": ["Our DFT code, r²SCAN single point with density of states (16 atoms, 256 k-points, 1,372-point k-mesh for the density of states, spin-polarised): 15 min on 16 vCPUs (Intel Xeon)."]}}